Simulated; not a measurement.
{"formula": "Cr3Ti(PO4)6", "space_group": "P1", "property": "effective masses", "method": {"name": "r²SCAN+U without spin–orbit coupling or phonons, as the bare bands' conductivity masses, averaged over each edge's carriers at 300 K", "program": "The DFT code and BoltzTraP2 26.3.1"}, "notes": ["A carrier's mass is the harmonic mean over directions.", "The distance to the next band is the least at one k-point, among the states within 0.1 eV of the edge.", "A density-of-states mass is that of one band with both spins which would hold as many carriers.", "The moments are held in their order, which a real crystal may have lost at 300 K. Another order, even of nearly the same energy, can halve or double a heavy mass.", "These masses can depend strongly on the U, and with the same U two codes differed by a quarter in one of our tests. Real carriers in such a crystal may hop as small polarons, which are left out.", "Coordinates of k are in the reciprocal axes of the conventional cell.", "The remaining notes are on the crystal's structure and ground state.", "r²SCAN+U can choose the wrong magnetic order, or give one to a crystal that really has none.", "With a U, an order of the d orbitals can distort a crystal far more than it really does."], "caution": "Some of these results are doubtful; see the notes after them.", "structure": {"cell": {"a": 8.248, "b": 8.262, "c": 8.586, "alpha": 118.35, "beta": 90.34, "gamma": 119.78}, "sites": [["Cr", "1a", 0, 0, 0], ["Cr", "1a", 0.2189, 0.4371, 0.6523], ["Cr", "1a", 0.7203, 0.4444, 0.1627], ["Ti", "1a", 0.5037, 0.0067, 0.5069], ["P", "1a", 0.102, 0.9402, 0.3344], ["P", "1a", 0.3265, 0.9405, 0.8319], ["P", "1a", 0.3935, 0.4976, 0.3352], ["P", "1a", 0.6131, 0.5067, 0.8287], ["P", "1a", 0.8381, 0.23, 0.3302], ["P", "1a", 0.8933, 0.2244, 0.8343], ["O", "1a", 0.0385, 0.4017, 0.485], ["O", "1a", 0.0409, 0.915, 0.1496], ["O", "1a", 0.0477, 0.3945, 0.8], ["O", "1a", 0.09, 0.1197, 0.4946], ["O", "1a", 0.1222, 0.8875, 0.8503], ["O", "1a", 0.237, 0.2822, 0.1553], ["O", "1a", 0.3057, 0.9837, 0.3603], ["O", "1a", 0.3357, 0.7475, 0.8009], ["O", "1a", 0.341, 0.9656, 0.6676], ["O", "1a", 0.386, 0.689, 0.3616], ["O", "1a", 0.3905, 0.4782, 0.5021], ["O", "1a", 0.4035, 0.4524, 0.7947], ["O", "1a", 0.4874, 0.1525, 0.0139], ["O", "1a", 0.5949, 0.5449, 0.3063], ["O", "1a", 0.623, 0.3257, 0.6685], ["O", "1a", 0.6684, 0.5301, 0.012], ["O", "1a", 0.6847, 0.0653, 0.3712], ["O", "1a", 0.7, 0.0454, 0.6759], ["O", "1a", 0.7597, 0.728, 0.8492], ["O", "1a", 0.7683, 0.3635, 0.3157], ["O", "1a", 0.8586, 0.0972, 0.1433], ["O", "1a", 0.8601, 0.3527, 0.0167], ["O", "1a", 0.9561, 0.7203, 0.3166], ["O", "1a", 0.9704, 0.0995, 0.8607]], "relaxed_in": "r²SCAN+U (U = 1 eV on Cr and 1.4 eV on Ti)", "starting_structure": "a calculated one from the Alexandria database"}, "values": {"electron_mass_mₑ": 5.2, "electron_masses_by_direction_mₑ": {"at 15° from [1−10]": 4.0, "at 5° from [11−1]": 5.6, "at 10° from [111]": 6.9}, "electron_density_of_states_mass_mₑ": 4.5, "effective_density_of_conduction_states_at_300_K_per_cm3": 2.4e+20, "conduction_bottom_at": "near k = (0.14, −0.67, 0.24)", "distance_to_the_next_conduction_band_of_its_spin_eV": 0.02, "distance_to_the_conduction_bottom_of_the_other_spin_eV": 1.82, "hole_mass_mₑ": 9.8, "hole_masses_by_direction_mₑ": {"at 29° from the normal to the ac plane": 7.4, "at 12° from the normal to the ab plane": 10, "at 11° from a": 13}, "hole_density_of_states_mass_mₑ": 8.9, "effective_density_of_valence_states_at_300_K_per_cm3": 6.7e+20, "valence_top_at": "near k = (0.09, −0.35, 0.56)", "distance_to_the_next_valence_band_of_its_spin_eV": 0.0, "distance_to_the_valence_top_of_the_other_spin_eV": 0.33}, "ground_state": {"method": "r²SCAN+U", "program": "dft", "energy_above_hull_meV_per_atom": 75, "magnetic_order": "ferromagnetic"}, "notes_on_the_results": {"notes": ["HSE06 puts the valence top at zone-boundary point k = (0.5, −0.5, 0.5), so the holes' masses may differ from these.", "The gap of these bands, 0.19 eV, is well under HSE06's, 1.15, but HSE06 can overstate the gaps of such compounds, so either may be the nearer.", "The real crystal may be a metal, without these band edges.", "The remaining notes are on the crystal's structure and ground state.", "The crystal's relaxation moved far from the starting structure.", "The crystal's relaxation began in space group R3 with 34 atoms in the primitive cell, and didn't keep that symmetry.", "In our tests on oxides of tetravalent or pentavalent Cr, so narrow a gap in r²SCAN with a U was typically a quarter of HSE06's. So it may be several times too narrow, though the only one that we could set against measurement was too wide."], "on_the_method": {"known_error": "We have no test on magnets or on bands as narrow as its electrons' and holes', whose masses depend strongly on the functional and the U, and whose real carriers often hop as small polarons."}}, "run_times": {"this_property": ["r²SCAN+U single point with band energies, 6 runs (34 atoms, 5×5×5 k-mesh, spin-polarised): from 79 s (bands at 63 k-points) to 4.6 min (bands at 320 k-points) on 16 vCPUs (AMD EPYC), summing to 18 min.", "BoltzTraP2, band interpolation and Boltzmann transport (34 atoms, 15 bands, 574 irreducible k-points): 12 s on 4 vCPUs (AMD EPYC).", "Together these used 4.7 vCPU-hours."]}}